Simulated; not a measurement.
{"formula": "KZn4(BO3)3", "space_group": "P2/c", "property": "relaxed structure and ground state", "method": {"name": "vdW-DF3-opt2", "program": "VASP 6.6.1", "in_general": "The crystal is relaxed with density functional theory in VASP, a plane-wave PAW code, using vdW-DF3-opt2, a nonlocal van der Waals functional, with spin. DFT starts from a learned potential's guess (PET-MAD or PET-OMat) where that lies near the starting structure, and from the starting structure too where the guess goes far. A few collinear magnetic orders are tried wherever a moment survives, and the relaxation keeps the starting symmetry unless such an order lowers it. All this is at 0 K, for perfectly ordered crystals, without zero-point energy, spin–orbit coupling or a Hubbard U. VASP gives the energies, forces and stresses, and our own optimiser moves the atoms and the cell, with the stress corrected for the finite cutoff."}, "values": {"volume_Å3_per_atom": 12.63, "density_g_per_cm3": 3.69, "formation_energy_eV_per_atom": -2.074, "band_gap_eV": 2.79, "least_direct_gap_eV": 2.84, "magnetic_order": "none"}, "structure": {"cell": {"a": 6.88, "b": 5.012, "c": 12.466, "beta": 92.35}, "sites": [["K", "2e", 0, 0.2077, 0.25], ["Zn", "4g", 0.2063, 0.3366, 0.5608], ["Zn", "4g", 0.4881, 0.1547, 0.1225], ["B", "2f", 0.5, 0.6587, 0.25], ["B", "4g", 0.1867, 0.1528, 0.948], ["O", "2f", 0.5, 0.3824, 0.25], ["O", "4g", 0.0418, 0.2549, 0.8842], ["O", "4g", 0.2533, 0.1103, 0.4324], ["O", "4g", 0.2739, 0.2952, 0.0333], ["O", "4g", 0.4072, 0.204, 0.667]], "relaxed_in": "vdW-DF3-opt2", "starting_structure": "a measured one from the Crystallography Open Database", "before_relaxation": {"space_group": "P2/c", "cell": {"a": 6.882, "b": 4.994, "c": 12.575, "beta": 92.95}, "sites": [["K", "2e", 0, 0.2044, 0.25], ["Zn", "4g", 0.2083, 0.3351, 0.5602], ["Zn", "4g", 0.4894, 0.1532, 0.1239], ["B", "2f", 0.5, 0.6592, 0.25], ["B", "4g", 0.1901, 0.1554, 0.9513], ["O", "2f", 0.5, 0.3815, 0.25], ["O", "4g", 0.0417, 0.2567, 0.8897], ["O", "4g", 0.2575, 0.1056, 0.4347], ["O", "4g", 0.2755, 0.2961, 0.035], ["O", "4g", 0.4067, 0.204, 0.668]]}}, "measured": ["Measured at an unlisted temperature: a = 6.882 Å, b = 4.994 Å, c = 12.575 Å and β = 92.95° (Chen et al., Solid State Sciences, 2004; COD 1510922). The relaxed volume is 0.5% smaller. In the measured cell, the relaxed fractional coordinates put every atom within 0.07 Å of its measured place."], "notes_on_the_results": {"notes": ["Relaxed KZn₄(BO₃)₃: space group P2/c, 34 atoms in the primitive cell, 12.63 Å³ per atom, 3.69 g/cm³", "Neighbours: K has 10 O at 2.85 to 3.55 Å [2 more O at 3.66 Å]. Zn1 and Zn2 have 4 O at 1.91 to 2.00 Å [ZnO₄ tetrahedron, angles 102 to 122°]. B1 and B2 have 3 O at 1.35 to 1.41 Å. O1 has 1 B at 1.39 Å, 2 Zn at 1.96 Å and 2 K at 3.55 Å. O2 has 1 B at 1.35 Å, 1 Zn at 1.91 Å (B–O–Zn 121°) and 2 K at 2.87 and 3.18 Å. O3 has 1 B at 1.41 Å, 2 Zn at 1.94 and 2.00 Å and 1 K at 2.85 Å. O4 has 1 B at 1.40 Å, 2 Zn at 1.94 Å and 1 K at 3.38 Å. O5 has 1 B at 1.38 Å and 2 Zn at 1.97 and 1.99 Å. The shortest Zn–Zn distance is 3.18 Å, K–B 3.28 Å and K–Zn 3.61 Å.", "Formation energy: −2.074 eV per atom, from bcc K (space group Im-3m), hcp Zn (space group P6_3/mmc), α-rhombohedral B (space group R-3m) and O₂ molecules.", "Magnetism: no moments survive from a start with parallel spins.", "Band gap (vdW-DF3-opt2): 2.79 eV, indirect, from the zone-boundary point k = (0.5, 0.5, 0) to Γ. The least direct gap is 2.84 eV, at Γ. Here k is in the reciprocal axes of the conventional cell."]}, "run_times": {"this_calculation": ["The learned potential PET-MAD, first guess at the structure, which DFT may not use (34 atoms): 19 s on 4 vCPUs (Intel Xeon).", "VASP, vdW-DF3-opt2 single point, 2 runs (34 atoms): 2.7 min (12 k-points, spin-polarised, light settings) and 3.1 min (50 k-points) on 32 vCPUs (AMD EPYC).", "The learned potential PET-OMat, finite-difference Hessian to precondition DFT's relaxation (34 atoms): 16 s on 4 vCPUs (Intel Xeon).", "VASP, vdW-DF3-opt2 relaxation (34 atoms, 12 k-points, 3 steps): 4.5 min on 32 vCPUs (AMD EPYC).", "VASP, vdW-DF3-opt2 single point with band energies (34 atoms, 24 k-points, bands at 97 k-points): 7.5 min on 32 vCPUs (AMD EPYC).", "Together these used 9.5 vCPU-hours."]}}